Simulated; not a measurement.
{"formula": "BaTcO4", "space_group": "I4_1/a", "property": "band gap", "method": {"name": "HSE06, without phonons or spin–orbit coupling", "program": "dft", "known_error": "In our one test on a magnet of a 4d or 5d metal HSE06's gap was about 2 eV wider than the measured one, and in 44 magnetic insulators of 3d metals it missed by 0.7 eV on average."}, "notes": ["An atomic sphere holds only a third to three quarters of a 4d or 5d ion's spin.", "Coordinates of k are in the reciprocal axes of the conventional cell.", "The remaining notes are on the crystal's structure and ground state.", "r²SCAN can choose the wrong magnetic order, or give one to a crystal that really has none."], "caution": "Some of these results are doubtful; see the notes after them.", "structure": {"origin_choice": 2, "cell": {"a": 5.623, "c": 12.737}, "sites": [["Ba", "4a", 0, 0.25, 0.125], ["Tc", "4b", 0, 0.25, 0.625], ["O", "16f", 0.1167, 0.0076, 0.6968]], "relaxed_in": "r²SCAN", "starting_structure": "a calculated one from the Open Quantum Materials Database"}, "values": {"band_gap_eV": 1.63, "gap_type": "indirect", "valence_top_at": "zone-boundary point k = (0.5, 0, 0.5)", "conduction_bottom_at": "zone-boundary point k = (0, 0, 1)", "least_direct_gap_eV": 1.86, "least_direct_gap_at": "zone-boundary point k = (0, 0, 1)", "sizes_of_the_largest_moments_within_atomic_spheres_μB": {"Tc": 0.43}}, "ground_state": {"method": "r²SCAN", "program": "dft", "energy_above_hull_meV_per_atom": 0, "band_gap_eV": 0.26, "magnetic_order": "antiferromagnetic"}, "notes_on_the_results": {"notes": ["HSE06 can hold up moments and open a false gap in a compound of a 4d or 5d metal that is really a metal, as many ruthenates and molybdates are."]}, "run_times": {"this_property": ["HSE06 single point with band energies, 2 runs (12 atoms, 32 k-points, spin-polarised): 35 s (bands at 2 k-points) and 48 s (bands at 3 k-points) on 16 vCPUs (Intel Xeon)."]}}